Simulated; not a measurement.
{"formula": "Ba2Pt3RuO12", "space_group": "R-3m", "property": "Bader charges", "method": {"name": "r²SCAN, with Bader's analysis of the density", "program": "our DFT code", "known_error": "In our tests on over 100 crystals, our DFT code's and VASP's mean charges of an element differed by 0.01 e in the median, and by about 0.3 e at most, in perchlorates, where our DFT code's match a calculation with all the electrons."}, "notes": ["A Bader charge is not an oxidation state: in a salt it's usually smaller, and in an alloy it also counts how the atoms share the space.", "Our own script averages the atoms' charges, and gives any maximum of the density on a bond between two like atoms of a non-metal or metalloid to those atoms.", "Electrons between the atoms, as in an electride, count as an atom's unless the density has a maximum there.", "The values leave out spin–orbit coupling.", "The remaining notes are on the crystal's structure and ground state.", "Without a U, r²SCAN can turn an insulating oxide or halide with moments into a metal.", "The magnetic orders were compared without spin–orbit coupling, which is strong on Ru, and can change which is lowest.", "r²SCAN can give a metal moments that are too large, or that the real one lacks, and can choose the wrong order."], "values": {"mean_charges_e": {"Ba": 1.7, "Pt": 1.84, "Ru": 2.3, "O": -0.93}, "mean_basin_volumes_Å3": {"Ba": 26.8, "Pt": 12.0, "Ru": 9.0, "O": 12.5}}, "structure": {"cell": {"a": 7.026, "c": 17.47}, "sites": [["Ba", "6c", 0, 0, 0.3528], ["Pt", "9d", 0.5, 0, 0.5], ["Ru", "3a", 0, 0, 0], ["O", "18h", 0.13, 0.87, 0.9419], ["O", "18h", 0.1343, 0.8657, 0.2041]], "relaxed_in": "r²SCAN", "starting_structure": "a calculated one from the Alexandria database"}, "ground_state": {"method": "r²SCAN", "program": "our DFT code", "energy_above_hull_meV_per_atom": 62, "magnetic_order": "ferromagnetic"}, "run_times": {"this_property": ["Our DFT code, r²SCAN single point with Bader charges (18 atoms, 8×8×8 k-mesh, spin-polarised): 2.0 min on 16 vCPUs (AMD EPYC)."]}}